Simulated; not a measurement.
{"series": "the step H in the O vacancy → the vacancy + H on a nearby anion, in a cell of charge +1, at the O vacancy of amorphous InGa₃Zn₂O₈ in a stack of amorphous Al₂O₃ on amorphous InGa₃Zn₂O₈, by its depth at interface 2, amorphous InGa₃Zn₂O₈ over amorphous Al₂O₃", "what_changes": "its depth, and with it the local bonds and strain, which differ from site to site", "about": "These values are gathered from the members' own records, and the series may have further members that aren't given here. A pair of members is compared in the methods that have both. The methods disagree on it if two put it in opposite orders, each by more than any stated margin, and it's otherwise too close to tell if one is within that margin. Signs are counted likewise. A percentage is null where the mean size is within the margin. Agreement between methods doesn't show that they're right.", "quantities": [{"quantity": "the barrier from the start, in eV", "methods_and_checks": ["Plane-wave PAW DFT, with waves that fade out about a cutoff of 510 eV and end at 561, the one k-point (¼, ¼, ¼) and 0.01 eV of Gaussian smearing. A learned potential proposed each route, and r²SCAN and HSE06 each relaxed its ends and its elastic band, unless a member's note says otherwise. The other hybrids are single points on HSE06's path, and the other functionals on r²SCAN's. Each member has its own lowest route, so the partner atoms can differ, as well as what the series changes. A route has a start and an end. Each is this route's own local minimum, with the reactants or the products side by side, and their lowest form can lie well under it. Against 10 measured activation energies of H₂'s reaction with dangling bonds and of the H's loss, with zero-point terms, HSE06 was 0.35 eV off on average (16% of their size). That missed our marks, but beat predicting no change between like cases. The others' mean misses were: HISS 0.36 eV (17%), r²SCAN 0.39 eV (18%). At the Si and Ge of a channel, its barriers counted from H₂ in the gas were on average 0.33 eV too low (21%), and its energies to free an H atom 0.48 eV too high (18%). Some of the measured barriers count from H₂ dissolved in the oxide, which could move that first error by 0.1 eV (6%) either way. Those are all in Si, SiGe, SiC or SiO₂, and no other material's, passivant's or step's energy was checked."], "members": [{"member": "at a depth of 0.8 Å (O135, which was bonded to two Ga and one Al)", "note": "The two paths differ in whether In27–O252 changes, so some of the functionals' spread may come from that.", "HSE06": 1.92, "HISS": 2.19, "r²SCAN": 1.87}, {"member": "at a depth of 1.7 Å (O109, which was bonded to two Zn and one Ga)", "note": "In HSE06 and r²SCAN the program warned that an end may lie above its minimum, which would make the barrier from it too low. In HSE06 and r²SCAN the path dips at least 0.06 eV under its end on that side of the top, so the barrier from that dip is higher. The two paths differ in whether Zn49–O80, Zn42–O195, Zn49–Zn55, Zn49–O88 and Ga32–O135 change, so some of the functionals' spread may come from that.", "HSE06": 1.75, "HISS": 1.93, "r²SCAN": 1.69}, {"member": "at a depth of 2.3 Å (O76, which was bonded to two Ga, one In and one Zn)", "note": "In r²SCAN another route's end, with the products placed otherwise, lies 0.38 eV under this one's, so the barrier from there is that much higher. The two paths differ in whether O82–Al149 and Ga3–O103 change, so some of the functionals' spread may come from that.", "HSE06": 1.3, "HISS": 1.58, "r²SCAN": 1.24}, {"member": "at a depth of 6.7 Å (O95, which was bonded to two Ga and one In)", "note": "In HSE06 the path passes a well of at least 0.41 eV, so it is more than one step, and only one of its tops was climbed. In r²SCAN the program warned that an end may lie above its minimum, which would make the barrier from it too low. In r²SCAN the path passes a well of at least 0.40 eV, so it is more than one step, and only one of its tops was climbed. In r²SCAN the path dips at least 0.07 eV under its end on that side of the top, so the barrier from that dip is higher. In r²SCAN another route's end, with the products placed otherwise, lies 0.12 eV under this one's, so the barrier from there is that much higher. The two paths differ in whether Ga29–O64 changes, so some of the functionals' spread may come from that.", "HSE06": 1.35, "HISS": 1.66, "r²SCAN": 1.24}], "agreement": {"margin": 0.05, "all methods": {"on_each_member's_sign": {"agree": 4, "disagree": 0}, "on_each_pair's_order": {"agree": 5, "disagree": 0, "too_close_to_tell": 1}}, "HISS against HSE06": {"on_each_member's_sign": {"agree": 4, "disagree": 0}, "on_each_pair's_order": {"agree": 5, "disagree": 0, "too_close_to_tell": 1}, "mean_difference": 0.26, "mean_absolute_difference_as_percent_of_the_mean_size": 16.5, "mean_absolute_difference_in_changes_between_members_as_percent_of_their_mean_size": 17.7}, "r²SCAN against HSE06": {"on_each_member's_sign": {"agree": 4, "disagree": 0}, "on_each_pair's_order": {"agree": 5, "disagree": 0, "too_close_to_tell": 1}, "mean_difference": -0.07, "mean_absolute_difference_as_percent_of_the_mean_size": 4.4, "mean_absolute_difference_in_changes_between_members_as_percent_of_their_mean_size": 8.0}}}, {"quantity": "the reverse barrier, in eV", "methods_and_checks": ["Plane-wave PAW DFT, with waves that fade out about a cutoff of 510 eV and end at 561, the one k-point (¼, ¼, ¼) and 0.01 eV of Gaussian smearing. A learned potential proposed each route, and r²SCAN and HSE06 each relaxed its ends and its elastic band, unless a member's note says otherwise. The other hybrids are single points on HSE06's path, and the other functionals on r²SCAN's. Each member has its own lowest route, so the partner atoms can differ, as well as what the series changes. A route has a start and an end. Each is this route's own local minimum, with the reactants or the products side by side, and their lowest form can lie well under it. Against 10 measured activation energies of H₂'s reaction with dangling bonds and of the H's loss, with zero-point terms, HSE06 was 0.35 eV off on average (16% of their size). That missed our marks, but beat predicting no change between like cases. The others' mean misses were: HISS 0.36 eV (17%), r²SCAN 0.39 eV (18%). At the Si and Ge of a channel, its barriers counted from H₂ in the gas were on average 0.33 eV too low (21%), and its energies to free an H atom 0.48 eV too high (18%). Some of the measured barriers count from H₂ dissolved in the oxide, which could move that first error by 0.1 eV (6%) either way. Those are all in Si, SiGe, SiC or SiO₂, and no other material's, passivant's or step's energy was checked."], "members": [{"member": "at a depth of 0.8 Å (O135, which was bonded to two Ga and one Al)", "note": "The two paths differ in whether In27–O252 changes, so some of the functionals' spread may come from that.", "HSE06": 0.95, "HISS": 1.06, "r²SCAN": 0.83}, {"member": "at a depth of 1.7 Å (O109, which was bonded to two Zn and one Ga)", "note": "In HSE06 and r²SCAN the program warned that an end may lie above its minimum, which would make the barrier from it too low. In HSE06 and r²SCAN the path dips at least 0.06 eV under its end on that side of the top, so the barrier from that dip is higher. The two paths differ in whether Zn49–O80, Zn42–O195, Zn49–Zn55, Zn49–O88 and Ga32–O135 change, so some of the functionals' spread may come from that.", "HSE06": 1.59, "HISS": 1.63, "r²SCAN": 1.46}, {"member": "at a depth of 2.3 Å (O76, which was bonded to two Ga, one In and one Zn)", "note": "In r²SCAN another route's end, with the products placed otherwise, lies 0.38 eV under this one's, so the barrier from there is that much higher. The two paths differ in whether O82–Al149 and Ga3–O103 change, so some of the functionals' spread may come from that.", "HSE06": 0.8, "HISS": 0.86, "r²SCAN": 0.74}, {"member": "at a depth of 6.7 Å (O95, which was bonded to two Ga and one In)", "note": "In HSE06 the path passes a well of at least 0.41 eV, so it is more than one step, and only one of its tops was climbed. In r²SCAN the program warned that an end may lie above its minimum, which would make the barrier from it too low. In r²SCAN the path passes a well of at least 0.40 eV, so it is more than one step, and only one of its tops was climbed. In r²SCAN the path dips at least 0.07 eV under its end on that side of the top, so the barrier from that dip is higher. In r²SCAN another route's end, with the products placed otherwise, lies 0.12 eV under this one's, so the barrier from there is that much higher. The two paths differ in whether Ga29–O64 changes, so some of the functionals' spread may come from that.", "HSE06": 1.7, "HISS": 1.85, "r²SCAN": 1.54}], "agreement": {"margin": 0.05, "all methods": {"on_each_member's_sign": {"agree": 4, "disagree": 0}, "on_each_pair's_order": {"agree": 6, "disagree": 0}}, "HISS against HSE06": {"on_each_member's_sign": {"agree": 4, "disagree": 0}, "on_each_pair's_order": {"agree": 6, "disagree": 0}, "mean_difference": 0.09, "mean_absolute_difference_as_percent_of_the_mean_size": 7.1, "mean_absolute_difference_in_changes_between_members_as_percent_of_their_mean_size": 11.4}, "r²SCAN against HSE06": {"on_each_member's_sign": {"agree": 4, "disagree": 0}, "on_each_pair's_order": {"agree": 6, "disagree": 0}, "mean_difference": -0.118, "mean_absolute_difference_as_percent_of_the_mean_size": 9.3, "mean_absolute_difference_in_changes_between_members_as_percent_of_their_mean_size": 9.3}}}, {"quantity": "the reaction energy, in eV", "methods_and_checks": ["Plane-wave PAW DFT, with waves that fade out about a cutoff of 510 eV and end at 561, the one k-point (¼, ¼, ¼) and 0.01 eV of Gaussian smearing. A learned potential proposed each route, and r²SCAN and HSE06 each relaxed its ends and its elastic band, unless a member's note says otherwise. The other hybrids are single points on HSE06's path, and the other functionals on r²SCAN's. Each member has its own lowest route, so the partner atoms can differ, as well as what the series changes. A route has a start and an end. Each is this route's own local minimum, with the reactants or the products side by side, and their lowest form can lie well under it. Against 10 measured activation energies of H₂'s reaction with dangling bonds and of the H's loss, with zero-point terms, HSE06 was 0.35 eV off on average (16% of their size). That missed our marks, but beat predicting no change between like cases. The others' mean misses were: HISS 0.36 eV (17%), r²SCAN 0.39 eV (18%). At the Si and Ge of a channel, its barriers counted from H₂ in the gas were on average 0.33 eV too low (21%), and its energies to free an H atom 0.48 eV too high (18%). Some of the measured barriers count from H₂ dissolved in the oxide, which could move that first error by 0.1 eV (6%) either way. Those are all in Si, SiGe, SiC or SiO₂, and no other material's, passivant's or step's energy was checked."], "members": [{"member": "at a depth of 0.8 Å (O135, which was bonded to two Ga and one Al)", "note": "The two paths differ in whether In27–O252 changes, so some of the functionals' spread may come from that.", "HSE06": 0.97, "HISS": 1.13, "r²SCAN": 1.04}, {"member": "at a depth of 1.7 Å (O109, which was bonded to two Zn and one Ga)", "note": "In HSE06 and r²SCAN the program warned that an end may lie above its minimum, which would make the barrier from it too low. In HSE06 and r²SCAN the path dips at least 0.06 eV under its end on that side of the top, so the barrier from that dip is higher. The two paths differ in whether Zn49–O80, Zn42–O195, Zn49–Zn55, Zn49–O88 and Ga32–O135 change, so some of the functionals' spread may come from that.", "HSE06": 0.16, "HISS": 0.31, "r²SCAN": 0.23}, {"member": "at a depth of 2.3 Å (O76, which was bonded to two Ga, one In and one Zn)", "note": "In r²SCAN another route's end, with the products placed otherwise, lies 0.38 eV under this one's, so the barrier from there is that much higher. The two paths differ in whether O82–Al149 and Ga3–O103 change, so some of the functionals' spread may come from that.", "HSE06": 0.5, "HISS": 0.72, "r²SCAN": 0.49}, {"member": "at a depth of 6.7 Å (O95, which was bonded to two Ga and one In)", "note": "In HSE06 the path passes a well of at least 0.41 eV, so it is more than one step, and only one of its tops was climbed. In r²SCAN the program warned that an end may lie above its minimum, which would make the barrier from it too low. In r²SCAN the path passes a well of at least 0.40 eV, so it is more than one step, and only one of its tops was climbed. In r²SCAN the path dips at least 0.07 eV under its end on that side of the top, so the barrier from that dip is higher. In r²SCAN another route's end, with the products placed otherwise, lies 0.12 eV under this one's, so the barrier from there is that much higher. The two paths differ in whether Ga29–O64 changes, so some of the functionals' spread may come from that.", "HSE06": -0.34, "HISS": -0.19, "r²SCAN": -0.29}], "agreement": {"margin": 0.05, "all methods": {"on_each_member's_sign": {"agree": 4, "disagree": 0}, "on_each_pair's_order": {"agree": 6, "disagree": 0}}, "HISS against HSE06": {"on_each_member's_sign": {"agree": 4, "disagree": 0}, "on_each_pair's_order": {"agree": 6, "disagree": 0}, "mean_difference": 0.17, "mean_absolute_difference_as_percent_of_the_mean_size": 34.5, "mean_absolute_difference_in_changes_between_members_as_percent_of_their_mean_size": 5.2}, "r²SCAN against HSE06": {"on_each_member's_sign": {"agree": 4, "disagree": 0}, "on_each_pair's_order": {"agree": 6, "disagree": 0}, "mean_difference": 0.045, "mean_absolute_difference_as_percent_of_the_mean_size": 10.2, "mean_absolute_difference_in_changes_between_members_as_percent_of_their_mean_size": 6.1}}}]}